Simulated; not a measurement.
{"formula": "YbCuW2O8", "space_group": "P2/c", "property": "a calculation that gave no result", "of": {"calculation": "harmonic phonons", "settings": {"functional": "r2SCAN", "listed": true}}, "method": {"name": "harmonic phonons, for the crystal as relaxed in r²SCAN", "program": "dft"}, "notes": ["The remaining notes are on the crystal's structure and ground state.", "r²SCAN binds trivalent Yb too weakly, by about 0.6 eV for each Yb atom beyond its usual error, and divalent YbCl₂ by 0.4, in our tests against measurement. It also puts Yb's filled 4f levels too high, which narrows the gap of a compound of divalent Yb or closes it.", "r²SCAN can give a metal moments that are too large, or that the real one lacks, and can choose the wrong order."], "caution": "Some of these results are doubtful; see the notes after them.", "structure": {"cell": {"a": 4.956, "b": 5.938, "c": 10.873, "beta": 114.53}, "sites": [["Yb", "2e", 0, 0.1738, 0.25], ["Cu", "2f", 0.5, 0.7785, 0.25], ["W", "4g", 0.2391, 0.3246, 0.9868], ["O", "4g", 0.1567, 0.4103, 0.61], ["O", "4g", 0.2169, 0.1326, 0.1084], ["O", "4g", 0.2767, 0.1421, 0.8623], ["O", "4g", 0.345, 0.3898, 0.4033]], "relaxed_in": "r²SCAN", "starting_structure": "a measured one from the Crystallography Open Database"}, "ground_state": {"method": "r²SCAN", "program": "dft", "energy_above_hull_meV_per_atom": 0, "magnetic_order": "ferromagnetic", "kind_of_order_is_decided_in_this_method": false}, "notes_on_the_results": {"notes": ["The spectrum isn't settled, since shifts of the atoms by about 0.003 Å changed the energy or the moments by more than harmonic forces allow.", "The remaining notes are on the crystal's structure and ground state.", "The magnetic order is undecided, since the lowest states are too close to rank with confidence.", "The ground state's Fermi level lies about 0.2 eV below a gap of about 1.3 eV, with 2 holes between them for every 24 atoms.", "With an open 4f shell on Yb, the crystal may really have a gap: in our tests r²SCAN left none in NaYbS₂, to which HSE06 gave 2.2 eV."]}, "run_times": {"this_calculation": ["r²SCAN single point, 39 runs (24 atoms, 128 k-points, spin-polarised): 2.4 to 51 min each on 16 vCPUs, summing to 18 h.", "r²SCAN single point, with its SCF unconverged, 3 runs (24 atoms, 128 k-points, spin-polarised): 9.0 to 12 min each on 16 vCPUs (Intel Xeon), summing to 30 min.", "Together these used 289 vCPU-hours."]}}